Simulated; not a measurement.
{"material": "amorphous Zr₇₄La₂₆ oxide", "family": "optical oxide films and glasses", "design": {"base": "Zr", "second": "La", "second_percent": 26, "third": null, "third_percent": 0, "fourth": null, "fourth_percent": 0}, "nominal_atomic_percent": {"La": 9.06, "O": 65.16, "Zr": 25.78}, "method": "One cell of this glass, which learned potentials quenched from the melt and DFT then relaxed. One cell's values scatter about the glass's. Springs kept the hot anions from pairing. So fast a quench leaves more disorder than a real glass has, and the composition may really crystallise or unmix. VASP then calculated the cells in r²SCAN+rVV10 at one k-point, without spin. A cell counts as relaxed if no force is over 0.15 eV/Å. A learned potential proposes how the ions follow a strain or a field, and directions in which it slides are pinned. That can leave one cell's modulus a fifth too high. The moduli are Voigt's averages, an upper bound. Neighbours are counted within 1.32 times the cation's usual distance to its three nearest anions, and their means are over the cations. The mean bond length averages each kind of bond's median. The formation energy is from the elements' crystals and molecules, whose runs had their own cutoff and k-meshes, with no correction. The electrons' responses are plain r²SCAN's. The spectrum is of independent electrons on a finer mesh, with the empty bands raised by HSE06's shift. Tauc's line is fitted where α is 30,000 to 200,000 per cm, and no gap is given where it ends well below the cells' lowest transitions. The index is at 633 nm, from ε∞ in a finite field, with that spectrum's dispersion.", "check_against_measurements": {"summary": "Against measurements on dense films and bulk glasses of oxides and oxynitrides, this method's mean error, and its root-mean-square error in a change, were: density 1% low and 5% (45 cases); Young's modulus 18% low and 21% (29 cases); index 1% high and 3% (34 cases); dielectric constant κ 3% low and 37% (76 cases); Tauc gap 13% low and 23% (31 cases, and 1 with no value). Over amorphous materials of all sorts, they were 1% high and 2% for 50 bond lengths, and 1% high and 13% for 53 coordination numbers. No formation energy or thermal conductivity was compared.", "properties": {"density": {"bar": "met", "least_change_taken_as_resolved": "12%"}, "Young's modulus": {"bar": "missed, with an error in a change of 21% (23% among films), against a bar of 11% and 64% for predicting no change", "least_change_taken_as_resolved": "26%"}, "refractive index": {"bar": "missed, with an error in a change of 4.1% among films, against a bar of 3.5% and 19% for predicting no change", "least_change_taken_as_resolved": "7%"}, "dielectric constant κ": {"bar": "missed, with an error in a change of 37% (45% among films), against a bar of 15% and 90% for predicting no change", "least_change_taken_as_resolved": "57%"}, "Tauc gap": {"bar": "missed, with an error in a change of 23%, against a bar of 9% and 39% for predicting no change", "least_change_taken_as_resolved": "26%"}, "mean bond length": {"bar": "missed, with an error in a change of 2.7% among films, against a bar of 2% and 22% for predicting no change", "least_change_taken_as_resolved": "4%"}, "mean coordination number": {"bar": "missed, with an error in a change of 13% (15% among films), against a bar of 10% and 69% for predicting no change", "least_change_taken_as_resolved": "17%"}}}, "known_limit": "In the comparison with measurements, five of nine films with much La or Zr had a calculated κ of 1.6 to 1.8 times the measured one, though two of LaLuO₃ had a third too little. So a rise in κ that comes from adding either may not be real.", "atoms_in_the_cell": {"La": 10, "O": 67, "Zr": 26}, "density_g_per_cm3": 5.683, "youngs_modulus_gpa": 115.362, "mean_coordination": 6.583, "mean_bond_length_angstrom": 2.23, "formation_energy_ev_per_atom": -3.698, "static_dielectric_constant": 24.079, "refractive_index": 2.14, "tauc_gap_ev": 5.181, "bulk_modulus_gpa": 126.811, "shear_modulus_gpa": 42.778, "electronic_dielectric_constant": 4.428, "hse06_gap_between_levels_at_gamma_ev": 4.795, "failures": [], "structure_from_the_learned_potential": {"cubic_cell_side_angstrom": 11.242, "positions_angstrom": {"La": [[6.066, 7.71, 8.357], [10.417, 9.797, 1.134], [6.473, 10.094, 4.6], [6.574, 9.708, 0.349], [2.768, 4.522, 2.746], [8.729, 1.689, 3.488], [8.73, 7.214, 3.491], [2.554, 10.061, 10.394], [6.234, 4.339, 2.585], [8.477, 10.572, 8.168]], "O": [[6.718, 0.295, 6.769], [7.069, 7.676, 10.443], [11.076, 3.54, 6.264], [2.923, 4.189, 8.275], [4.88, 2.497, 1.762], [8.702, 10.557, 4.093], [7.946, 2.743, 5.695], [3.748, 8.578, 8.831], [0.118, 5.095, 10.884], [8.13, 3.099, 1.668], [3.669, 8.451, 4.189], [4.753, 2.919, 4.394], [4.462, 0.355, 5.17], [1.409, 3.091, 0.834], [10.47, 0.68, 7.8], [3.234, 0.625, 1.044], [6.391, 10.011, 9.053], [1.877, 8.823, 6.463], [6.77, 0.93, 0.145], [4.684, 1.833, 7.65], [6.082, 3.886, 7.032], [6.505, 1.187, 3.874], [10.11, 2.459, 0.193], [3.523, 4.745, 0.406], [9.582, 6.554, 9.201], [10.235, 1.333, 5.239], [1.366, 0.522, 9.05], [4.582, 5.574, 3.855], [5.04, 5.795, 9.44], [5.195, 10.369, 2.467], [8.573, 4.638, 10.652], [7.796, 5.007, 4.14], [9.037, 4.417, 7.522], [0.848, 8.941, 8.821], [0.565, 6.138, 7.58], [10.688, 8.711, 3.391], [3.075, 6.967, 1.731], [2.705, 10.659, 3.32], [6.082, 3.125, 10.216], [2.228, 6.511, 10.181], [4.33, 0.168, 9.778], [6.485, 7.829, 4.115], [6.027, 6.097, 1.183], [8.291, 8.395, 7.767], [9.208, 6.573, 5.851], [10.597, 7.726, 0.165], [4.435, 8.711, 0.391], [10.411, 9.445, 6.525], [4.965, 9.257, 6.443], [6.289, 6.398, 6.447], [0.712, 5.558, 2.071], [1.618, 8.991, 1.114], [1.142, 11.182, 5.436], [11.102, 0.278, 2.825], [0.539, 3.145, 9.135], [3.434, 2.66, 9.989], [2.356, 2.043, 3.385], [8.353, 8.482, 1.363], [9.054, 2.395, 9.083], [3.153, 6.326, 6.557], [2.939, 11.057, 7.348], [1.62, 4.392, 4.694], [10.918, 3.002, 3.064], [2.089, 2.508, 6.437], [9.193, 5.756, 1.707], [9.41, 11.002, 10.313], [0.618, 0.203, 0.158]], "Zr": [[1.144, 6.941, 0.676], [5.008, 3.956, 8.716], [10.038, 4.546, 9.298], [2.275, 7.535, 8.023], [1.366, 1.272, 1.714], [1.718, 4.711, 6.611], [7.711, 5.012, 6.09], [3.03, 10.113, 5.309], [5.84, 2.113, 5.796], [4.492, 6.545, 0.134], [0.794, 2.317, 4.8], [7.987, 2.558, 10.978], [4.328, 1.078, 3.169], [8.709, 6.823, 11.206], [10.013, 7.477, 7.369], [0.817, 10.444, 7.439], [10.648, 10.305, 4.505], [10.497, 4.17, 1.449], [2.689, 1.836, 8.173], [4.865, 6.999, 5.078], [9.588, 2.441, 6.913], [10.809, 1.232, 9.905], [5.026, 10.868, 7.831], [3.455, 9.04, 2.241], [4.8, 1.642, 11.167], [2.019, 4.261, 10.365]]}}, "structure_relaxed_by_dft": {"cubic_cell_side_angstrom": 11.219, "positions_angstrom": {"La": [[6.059, 7.727, 8.344], [10.375, 9.77, 1.157], [6.466, 10.06, 4.578], [6.562, 9.71, 0.392], [2.828, 4.49, 2.729], [8.731, 1.664, 3.513], [8.744, 7.194, 3.508], [2.543, 10.008, 10.343], [6.329, 4.281, 2.582], [8.409, 10.629, 8.232]], "O": [[6.72, 0.286, 6.75], [6.928, 7.624, 10.481], [11.048, 3.554, 6.158], [2.918, 4.194, 8.235], [4.818, 2.547, 1.759], [8.688, 10.503, 3.996], [7.969, 2.728, 5.703], [3.74, 8.595, 8.787], [0.138, 5.12, 10.862], [8.207, 2.964, 1.621], [3.709, 8.434, 4.169], [4.76, 2.921, 4.404], [4.469, 0.349, 5.179], [1.404, 3.057, 0.814], [10.441, 0.654, 7.824], [3.246, 0.57, 1.027], [6.316, 10.043, 9.074], [1.877, 8.794, 6.428], [6.658, 0.908, 0.146], [4.678, 1.851, 7.6], [6.113, 3.882, 7.02], [6.495, 1.202, 3.846], [10.096, 2.759, 11.142], [3.465, 4.803, 0.372], [9.546, 6.504, 9.255], [10.237, 1.279, 5.264], [1.354, 0.495, 9.038], [4.651, 5.558, 3.802], [5.024, 5.798, 9.401], [5.202, 10.35, 2.475], [8.355, 4.641, 10.582], [7.848, 4.961, 4.167], [9.085, 4.404, 7.537], [0.782, 8.883, 8.758], [0.585, 6.147, 7.543], [10.682, 8.662, 3.393], [3.094, 6.976, 1.715], [2.7, 10.641, 3.309], [6.042, 3.095, 10.176], [2.215, 6.56, 10.109], [4.191, 0.273, 9.658], [6.532, 7.803, 4.145], [6.036, 6.019, 1.185], [8.322, 8.431, 7.922], [9.166, 6.629, 5.923], [10.542, 7.682, 0.22], [4.421, 8.72, 0.375], [10.372, 9.444, 6.496], [4.977, 9.22, 6.426], [6.291, 6.381, 6.461], [0.731, 5.551, 2.079], [1.601, 8.989, 1.099], [1.148, 11.147, 5.406], [11.107, 0.255, 2.83], [0.538, 3.132, 9.035], [3.421, 2.715, 9.974], [2.397, 2.021, 3.378], [8.308, 8.461, 1.374], [8.939, 2.325, 8.995], [3.183, 6.308, 6.518], [2.914, 11.021, 7.309], [1.69, 4.315, 4.675], [10.945, 2.928, 3.029], [2.041, 2.45, 6.468], [9.142, 5.684, 1.706], [9.272, 11.156, 10.43], [0.563, 0.242, 0.164]], "Zr": [[1.143, 6.928, 0.662], [4.998, 3.963, 8.67], [9.956, 4.469, 9.383], [2.287, 7.486, 7.977], [1.393, 1.238, 1.727], [1.676, 4.654, 6.591], [7.749, 5.017, 6.119], [3.027, 10.081, 5.29], [5.862, 2.118, 5.802], [4.538, 6.566, 0.115], [0.834, 2.257, 4.793], [7.928, 2.507, 10.891], [4.355, 1.084, 3.179], [8.607, 6.768, 11.209], [10.026, 7.49, 7.463], [0.811, 10.424, 7.413], [10.622, 10.255, 4.514], [10.528, 4.153, 1.472], [2.695, 1.81, 8.21], [4.866, 6.953, 5.079], [9.601, 2.437, 6.902], [10.789, 1.267, 9.879], [4.988, 10.851, 7.78], [3.443, 9.03, 2.224], [4.743, 1.647, 11.144], [2.007, 4.289, 10.305]]}}, "run_times": ["melt and quench on the learned potential PET-MAD-S 1.6 (with VASP's single points, to correct its pressure), 6 runs (98 to 103 atoms): 4,553 to 8,052 s each on 4 vCPUs (AMD EPYC, Intel Xeon).", "r²SCAN+rVV10 relaxation in VASP, 6 runs (98 to 103 atoms): 388 to 1,255 s each on 16 vCPUs (AMD EPYC, Intel Xeon).", "r²SCAN response to a field in VASP, 4 runs (98 to 103 atoms): 1,866 to 3,425 s each on 16 vCPUs (AMD EPYC, Intel Xeon).", "r²SCAN+rVV10 force constants in VASP, 4 runs (98 to 103 atoms): 763 to 1,413 s each on 16 vCPUs (AMD EPYC, Intel Xeon).", "r²SCAN+rVV10 elastic constants in VASP, 6 runs (98 to 103 atoms): 898 to 2,430 s each on 16 vCPUs (AMD EPYC, Intel Xeon).", "HSE06 levels in VASP, 4 runs (98 to 103 atoms): 338 to 695 s each on 16 vCPUs (AMD EPYC).", "r²SCAN optical spectrum in VASP, 4 runs (98 to 103 atoms): 948 to 1,513 s each on 16 vCPUs (AMD EPYC, Intel Xeon)."]}